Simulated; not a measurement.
{"formula": "Y2CuSn", "space_group": "Amm2", "property": "Mössbauer parameters", "of": {"nucleus": "119Sn"}, "method": {"name": "r²SCAN", "program": "dft", "known_error": "In our tests its isomer shifts missed 27 measured ones by 0.12 mm/s on average, and its splittings were typically a quarter off, and too large for tin(II)."}, "notes": ["The parameters are for atoms at rest. Velocities are for the γ ray of 23.87 keV. The splitting has the sign of eQVzz, for the excited level's tabulated quadrupole moment Q of −132 mb (Stone, IAEA, INDC(NDS)-0833, 2021).", "The isomer shift is against CaSnO₃ or SnO₂, from the density at the nucleus by a straight line that is fitted to the measured shifts of 27 sites. How well it ranks similar crystals hasn't been tested.", "Spin–orbit coupling is left out, which can move the gradients at and beside Sn. In our tests it moved some heavy elements' by next to nothing, and Bi's in Bi₂Se₃ by over half."], "structure": {"cell": {"a": 4.273, "b": 4.227, "c": 11.114}, "sites": [["Y", "2a", 0, 0, 0], ["Y", "2b", 0.5, 0, 0.2827], ["Cu", "2a", 0, 0, 0.7242], ["Sn", "2b", 0.5, 0, 0.5701]], "relaxed_in": "r²SCAN", "starting_structure": "a guess, made by putting other elements into a known structure and scaling its cell"}, "values": {"sites": {"Sn": {"isomer_shift_mm_per_s": 1.73, "quadrupole_splitting_mm_per_s": 0.42, "Vzz_1e21_V_per_m2": -5.0, "asymmetry": 0.37, "Vzz_axis": "along b"}}}, "ground_state": {"method": "r²SCAN", "program": "dft", "energy_above_hull_meV_per_atom": 104, "magnetic_order": "none"}, "notes_on_the_results": {"notes": ["By Löwdin's projections, Sn's valence shell holds 1.36 s and 3.51 p electrons, of which the p orbital along the axis of Vzz holds 1.17 electrons, and the two across it 1.17 each on average. These counts move charge from anions to cations, so they compare only between sites with like neighbours, and to about 0.03 electron. In our tests an imbalance of under 0.2 electron followed the gradient poorly. In a few test crystals an s electron was worth about +3.6 mm/s of shift, and a p electron −0.4."]}, "run_times": {"this_property": ["r²SCAN single point with electric field gradients, 2 runs (4 atoms): 24 s (4,200 k-points) and 50 s (10,164 k-points) on 16 vCPUs (AMD EPYC).", "r²SCAN single point (4 atoms, 2,160 k-points): 58 s on 4 vCPUs (AMD EPYC).", "Together these used 24 vCPU-minutes."]}}